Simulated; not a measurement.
{"formula": "SrAgP", "space_group": "P6_3/mmc", "property": "point defect", "of": {"defect": "Dy on Ag's site"}, "method": {"name": "HSE06 supercell at one k-point, with the atoms held where r²SCAN left them after a search in PBEsol, and corrected for its size, with the 4f electrons of Dy held in the core, as many as Dy³⁺ has", "program": "VASP 6.6.1, with our DFT code for the band gap and the permittivities, our DFT code for the step to the valence-band top, our DFT code for the search for higher spins, and pydefect 0.10.1 for the correction", "known_error": "This sort of defect wasn't checked systematically, but donors' levels deeper than 0.1 eV were 0.3 eV from measured ones on average, and anion vacancies' 0.5 eV; any level at which the 4f shell of Dy gains or loses an electron is missing, and so is any charge that needs one. Any check of this hybrid's levels against measurement, here or in the notes, used r²SCAN's step from the supercell's highest filled level to the valence-band top. None was repeated with the hybrid's own step, which is used here. That step is calculated in our DFT code, and is taken to be the same in VASP."}, "notes": ["Charges from +2 to 0 were calculated, in a supercell of 48 atoms whose images lie 11.3 Å apart. There, at one mean-value k-point, away from Γ, VASP relaxed eleven defect structures with PBEsol, and then, with r²SCAN, the best at each charge that the defect held. A relaxation stops, often at its first step in the second functional, once it is predicted to gain under 4 meV more in the first or 8 meV in the second, and that gain is counted. One that runs out of steps may have up to 50 meV left. The size correction (after Kumagai and Oba) uses a static permittivity of 20 to 24 by axis.", "The 4f electrons of Dy are held in the core, so any band edge, level or trapping that they would bring is left out.", "Only the nearest neighbours are listed, so longer bonds may be left out."], "caution": "Some of these results are doubtful; see the notes after them.", "structure": {"cell": {"a": 4.407, "c": 8.321}, "sites": [["Sr", "2a", 0, 0, 0], ["Ag", "2c", "1/3", "2/3", 0.25], ["P", "2d", "1/3", "2/3", 0.75]], "relaxed_in": "r²SCAN", "starting_structure": "a measured one from the Crystallography Open Database"}, "values": {"host_band_gap_eV": 0.89, "stable_charges": [2, 1, 0], "further_charges_may_be_stable": true, "transition_levels": [{"charges": "+2/+1", "above_valence_band_eV": null, "below_conduction_band_eV": null}, {"charges": "+1/0", "above_valence_band_eV": null, "below_conduction_band_eV": null}]}, "ground_state": {"method": "r²SCAN", "program": "our DFT code", "energy_above_hull_meV_per_atom": 0, "magnetic_order": "none"}, "notes_on_the_results": {"notes": ["VASP then ran HSE06 on four of the defect's structures and on the perfect cell, with the atoms held. Those are the states that were stable in r²SCAN or might become so, and the hybrid hasn't tested any other charge. The valence-band top is the perfect cell's highest level, moved by HSE06's own step from its k-point to the true top, and the gap of 0.9 eV is HSE06's by our DFT code. The step from the perfect cell's highest filled level to the valence-band top is 0.59 eV, by two HSE06 runs in our DFT code on r²SCAN's structures: the perfect supercell at its one k-point, and the crystal's own cell on a k-mesh. Having only one k-point shifts that level, usually downwards through the exact exchange, and counting the step from it cancels that error.", "A carrier is widely spread in the hybrid. In so small a cell its exchange with itself and the size correction then make its level too deep, so that isn't settled.", "As the Fermi level rises through the gap, the defect's charge goes from +2 to +1, then 0. (+2/+1) isn't settled, and came out 0.60 eV above the valence-band top and 0.29 eV below the conduction-band bottom. (+1/0) isn't settled: at a charge of 0, a further electron may well be held like the one before it, but this method can't show by how much. It isn't known whether the defect can turn negative.", "Counting from the valence-band top, the study from r²SCAN's energies, in the same gap, has (+2/+1) shallow, about 0.013 eV from the conduction-band bottom by a hydrogen-like model; (+1/0) shallow, under 0.01 eV from the conduction-band bottom by a hydrogen-like model.", "At a charge of +2, it has 4 P at 2.67 to 2.85 Å and 1 Sr at 3.25 Å, where Ag had 3 P at 2.54 Å and 1 Sr at 3.29 Å, and lies 0.8 Å off the site. At a charge of +1, with one unpaired electron and 33% of the atoms' spin on one Dy, it has 4 P at 2.67 to 2.85 Å and 3 Sr at 3.22 Å, where Ag had 3 P at 2.54 Å and 3 Sr at 3.29 Å, and lies 0.8 Å off the site.", "Where a closed shell's last filled and first empty orbitals lay close in energy and were at least partly localised, our DFT code relaxed it in r²SCAN both without spin and as a triplet. For the charge of 0, where they lay 0.38 eV apart, the triplet puts an electron into the conduction band, and so isn't counted as a state of the defect; its total energy is 0.05 eV higher than the closed shell's. With the true, wider gap the defect might hold such a triplet, so the spin at 0 is unsure in r²SCAN. Our DFT code then ran HSE06 on both spins, each held at its own structure in r²SCAN. In HSE06 the triplet at 0 puts a carrier into a band. At the closed shell's structure instead, the triplet lies 0.17 eV higher than the closed shell. No state with opposed spins and no net moment was sought.", "At a charge of +1 a carrier has a wide orbital, which in so small a cell gains up to 0.12 eV too much by exchange with itself, so it may be bound that much less.", "These further numbers aren't settled. By HSE06's own states, at +2, +1 and 0, (+1/0) lies 0.29 eV inside the conduction band. The energy of so spread an electron depends on the cell. At its one k-point, the perfect crystal's lowest empty level lies 0.27 eV above the conduction-band bottom, and the electron gains up to 0.12 eV by exchange with itself.", "The remaining notes are on the crystal's structure and ground state.", "At its size, the gap in r²SCAN is typically 20 to 40% too narrow, by our tests, and can be under half the real one."]}, "run_times": {"this_property": ["Our DFT code, r²SCAN single point (6 atoms, 75 k-points): 5 s on 4 vCPUs (AMD EPYC).", "Our DFT code, HSE06 single point with band energies (6 atoms, 144 k-points, bands at 1 k-point): 20 s on 16 vCPUs (AMD EPYC).", "Our DFT code, r²SCAN single point with band energies (6 atoms, 196 k-points, bands at 4 k-points): 8 s on 4 vCPUs (AMD EPYC).", "Our DFT code, r²SCAN DFPT Γ-point phonons, permittivity and Born charges with their ground state (6 atoms, 405 k-points, further k-points of its own for the field's response): 49 s on 16 vCPUs (AMD EPYC).", "pydefect, finite-size charge corrections, 11 runs: 2 to 3 s each on 4 vCPUs (AMD EPYC), summing to 27 s.", "Our DFT code, r²SCAN relaxation of a supercell's atoms, to compare its spins, 2 runs (48 atoms, 1 k-point): 1.7 min (2 steps) and 5.4 min (spin-polarised, 3 steps) on 4 vCPUs (Intel Xeon).", "Our DFT code, HSE06 single point of a supercell, to compare its spins, 3 runs (48 atoms, 1 k-point): from 2.1 min to 5.2 min (spin-polarised) on 4 vCPUs (Intel Xeon), summing to 12 min.", "Our DFT code, HSE06 single point of the perfect supercell for the step to the valence-band top (48 atoms, 1 k-point): 36 s on 16 vCPUs (Intel Xeon).", "Our DFT code, HSE06 single point with band edges for the step to the valence-band top (6 atoms, 147 k-points): 19 s on 16 vCPUs (Intel Xeon).", "Its runs, timed or not, include those on the perfect crystal, and the semilocal search for the defect's structures."]}}